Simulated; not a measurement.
{"series": "O replaced by 2 F, on a rearranged form of bare anatase TiO₂(001)", "what_changes": "the coverage", "about": "These values are gathered from the members' own records, and the series may have further members that aren't given here. A pair of members is compared in the methods that have both. The methods disagree on it if two put it in opposite orders, each by more than any stated margin, and it's otherwise too close to tell if one is within that margin. Signs are counted likewise. A percentage is null where the mean size is within the margin. Agreement between methods doesn't show that they're right.", "quantities": [{"quantity": "the mean energy of O(surface) + 2 HF(g) → 2 F(surface) + H₂O(g), in eV", "methods_and_checks": ["r²SCAN+rVV10, on the lowest structures that a search on learned potentials and DFT's relaxations found. A mean or a change counts from the starting surface. RPBE, rev-vdW-DF2 and HSE06 are single points on the r²SCAN+rVV10 structures and lattice, and of those only rev-vdW-DF2 has dispersion. The cell keeps the untreated lattice, so a modified layer can be strained. Energies have no zero-point, thermal or spin–orbit terms, and none is a barrier. These values haven't been checked against measurements. The starting surface is a rearranged form, which a search with nothing added found below the surface as it was first made."], "members": [{"member": "0.8 per nm², or 1/9 for each (1×1) cell of the unreconstructed face", "note": "The added atoms lie on the surface, and break none of its back bonds.", "r²SCAN+rVV10": -3.3, "RPBE": -2.81, "rev-vdW-DF2": -2.99, "HSE06": -3.31}, {"member": "1.6 per nm², or 2/9 for each (1×1) cell of the unreconstructed face", "note": "Back bonds broken in the cell, besides those of the atoms that were exchanged: 1. Added atoms that lie beneath a neighbour: 0. Atoms other than H, N, O, S and halogens that lie over 1.2 Å from the starting places that they best match: 1 Ti (up to 2.4 Å). New bonds among the surface's own atoms: 5 Ti–O. A structure with no broken back bond, and no added atom beneath a neighbour, is within 0.01 eV for each added atom, which is too near to rank.", "r²SCAN+rVV10": -2.6, "RPBE": -1.67, "rev-vdW-DF2": -2.24, "HSE06": -2.27}, {"member": "3.1 per nm², or 4/9 for each (1×1) cell of the unreconstructed face", "note": "Back bonds broken in the cell, besides those of the atoms that were exchanged: 1. Added atoms that lie beneath a neighbour: 0. Atoms other than H, N, O, S and halogens that lie over 1.2 Å from the starting places that they best match: 2 Ti (up to 2.6 Å). New bonds among the surface's own atoms: 6 Ti–O. These changes count from the rearranged start. Of the back bonds of the surface as it was first made it breaks fewer (none), so some may only undo that rearrangement.", "r²SCAN+rVV10": -2.3, "RPBE": -1.5, "rev-vdW-DF2": -1.98, "HSE06": -1.98}, {"member": "5.5 per nm², or 7/9 for each (1×1) cell of the unreconstructed face", "note": "Back bonds broken in the cell, besides those of the atoms that were exchanged: 0. Added atoms that lie beneath a neighbour: 1. Atoms other than H, N, O, S and halogens that lie over 1.2 Å from the starting places that they best match: 2 Ti (up to 2.4 Å). New bonds among the surface's own atoms: 4 Ti–O.", "r²SCAN+rVV10": -1.96, "RPBE": -1.2, "rev-vdW-DF2": -1.66, "HSE06": -1.62}, {"member": "7.0 per nm², or 1 for each (1×1) cell of the unreconstructed face", "note": "Back bonds broken in the cell, besides those of the atoms that were exchanged: 0. Added atoms that lie beneath a neighbour: 3. Atoms other than H, N, O, S and halogens that lie over 1.2 Å from the starting places that they best match: 2 Ti (up to 2.5 Å). New bonds among the surface's own atoms: 4 Ti–O.", "r²SCAN+rVV10": -1.86, "RPBE": -1.15, "rev-vdW-DF2": -1.57, "HSE06": -1.53}, {"member": "10.9 per nm², or 14/9 for each (1×1) cell of the unreconstructed face", "note": "Back bonds broken in the cell, besides those of the atoms that were exchanged: 0. Added atoms that lie beneath a neighbour: 10. Atoms other than H, N, O, S and halogens that lie over 1.2 Å from the starting places that they best match: 2 Ti (up to 3.6 Å; 1 lifted by over 1.5 Å, and at most 2.3).", "r²SCAN+rVV10": -1.49, "RPBE": -1.01, "rev-vdW-DF2": -1.27, "HSE06": -1.24}], "agreement": {"margin": 0.03, "all methods": {"on_each_member's_sign": {"agree": 6, "disagree": 0}, "on_each_pair's_order": {"agree": 15, "disagree": 0}}, "RPBE against r²SCAN+rVV10": {"on_each_member's_sign": {"agree": 6, "disagree": 0}, "on_each_pair's_order": {"agree": 15, "disagree": 0}, "mean_difference": 0.695, "mean_absolute_difference_as_percent_of_the_mean_size": 30.9, "mean_absolute_difference_in_changes_between_members_as_percent_of_their_mean_size": 27.8}, "rev-vdW-DF2 against r²SCAN+rVV10": {"on_each_member's_sign": {"agree": 6, "disagree": 0}, "on_each_pair's_order": {"agree": 15, "disagree": 0}, "mean_difference": 0.3, "mean_absolute_difference_as_percent_of_the_mean_size": 13.3, "mean_absolute_difference_in_changes_between_members_as_percent_of_their_mean_size": 6.9}, "HSE06 against r²SCAN+rVV10": {"on_each_member's_sign": {"agree": 6, "disagree": 0}, "on_each_pair's_order": {"agree": 15, "disagree": 0}, "mean_difference": 0.26, "mean_absolute_difference_as_percent_of_the_mean_size": 11.7, "mean_absolute_difference_in_changes_between_members_as_percent_of_their_mean_size": 17.2}}}, {"quantity": "the rise of the vacuum level over the slab's inside, in eV", "methods_and_checks": [{"for": ["0.8 per nm², or 1/9 for each (1×1) cell of the unreconstructed face"], "about": "r²SCAN+rVV10, on the lowest structures that a search on learned potentials and DFT's relaxations found. A mean or a change counts from the starting surface. RPBE, rev-vdW-DF2 and HSE06 are single points on the r²SCAN+rVV10 structures and lattice, and of those only rev-vdW-DF2 has dispersion. The cell keeps the untreated lattice, so a modified layer can be strained. Energies have no zero-point, thermal or spin–orbit terms, and none is a barrier. These values haven't been checked against measurements. The starting surface is a rearranged form, which a search with nothing added found below the surface as it was first made."}, {"for": ["1.6 per nm², or 2/9 for each (1×1) cell of the unreconstructed face", "3.1 per nm², or 4/9 for each (1×1) cell of the unreconstructed face", "5.5 per nm², or 7/9 for each (1×1) cell of the unreconstructed face", "7.0 per nm², or 1 for each (1×1) cell of the unreconstructed face", "10.9 per nm², or 14/9 for each (1×1) cell of the unreconstructed face"], "about": "r²SCAN+rVV10, on the lowest structures that a search on learned potentials and DFT's relaxations found. A mean or a change counts from the starting surface. RPBE, rev-vdW-DF2 and HSE06 are single points on the r²SCAN+rVV10 structures and lattice, and of those only rev-vdW-DF2 has dispersion. The cell keeps the untreated lattice, so a modified layer can be strained. Energies have no zero-point, thermal or spin–orbit terms, and none is a barrier. These values haven't been checked against measurements. The starting surface is a rearranged form, which a search with nothing added found below the surface as it was first made. A rebuilt layer's shift of levels depends on the structure that its search ended in, which all the methods share. In 76 such layers a second search moved it by a mean 22% (0.24 eV) in r²SCAN+rVV10, and by up to 2 eV, with a change of sign. It moved 78 plain overlayers' shifts by a mean 4%, and seven of those by 0.05 to 0.5 eV."}], "members": [{"member": "0.8 per nm², or 1/9 for each (1×1) cell of the unreconstructed face", "r²SCAN+rVV10": 0.58, "RPBE": 0.55, "rev-vdW-DF2": 0.53, "HSE06": 0.62}, {"member": "1.6 per nm², or 2/9 for each (1×1) cell of the unreconstructed face", "r²SCAN+rVV10": 0.78, "RPBE": 0.76, "rev-vdW-DF2": 0.74, "HSE06": 0.82}, {"member": "3.1 per nm², or 4/9 for each (1×1) cell of the unreconstructed face", "r²SCAN+rVV10": 1.28, "RPBE": 1.22, "rev-vdW-DF2": 1.2, "HSE06": 1.37}, {"member": "5.5 per nm², or 7/9 for each (1×1) cell of the unreconstructed face", "r²SCAN+rVV10": 1.48, "RPBE": 1.42, "rev-vdW-DF2": 1.39, "HSE06": 1.59}, {"member": "7.0 per nm², or 1 for each (1×1) cell of the unreconstructed face", "r²SCAN+rVV10": 1.83, "RPBE": 1.74, "rev-vdW-DF2": 1.7, "HSE06": 1.99}, {"member": "10.9 per nm², or 14/9 for each (1×1) cell of the unreconstructed face", "r²SCAN+rVV10": 2.07, "RPBE": 1.96, "rev-vdW-DF2": 1.92, "HSE06": 2.24}], "agreement": {"margin": 0.03, "all methods": {"on_each_member's_sign": {"agree": 6, "disagree": 0}, "on_each_pair's_order": {"agree": 15, "disagree": 0}}, "RPBE against r²SCAN+rVV10": {"on_each_member's_sign": {"agree": 6, "disagree": 0}, "on_each_pair's_order": {"agree": 15, "disagree": 0}, "mean_difference": -0.0617, "mean_absolute_difference_as_percent_of_the_mean_size": 4.6, "mean_absolute_difference_in_changes_between_members_as_percent_of_their_mean_size": 5.8}, "rev-vdW-DF2 against r²SCAN+rVV10": {"on_each_member's_sign": {"agree": 6, "disagree": 0}, "on_each_pair's_order": {"agree": 15, "disagree": 0}, "mean_difference": -0.09, "mean_absolute_difference_as_percent_of_the_mean_size": 6.7, "mean_absolute_difference_in_changes_between_members_as_percent_of_their_mean_size": 7.4}, "HSE06 against r²SCAN+rVV10": {"on_each_member's_sign": {"agree": 6, "disagree": 0}, "on_each_pair's_order": {"agree": 15, "disagree": 0}, "mean_difference": 0.102, "mean_absolute_difference_as_percent_of_the_mean_size": 7.6, "mean_absolute_difference_in_changes_between_members_as_percent_of_their_mean_size": 9.5}}}, {"quantity": "the mean energy of O(surface) + 2 HF(g) → 2 F(surface) + H₂O(g), with the RPA, in eV", "methods_and_checks": ["r²SCAN+rVV10, as for the other mean energy. The RPA is exact exchange and the random-phase approximation's correlation on PBEsol's orbitals, in the DFT code, as single points without spin on the r²SCAN+rVV10 structures, and rSE adds renormalised single excitations. The slabs have one shifted k-point, or 2×2 where that needed a large correction, and 10 Å or more of vacuum, and the response a cutoff of 200 eV, with the DFT code's own corrections for the mesh and that cutoff. A 2×2 mesh moved three such energies by at most 2%, and six with large corrections by 1 to 22% (about 0.02 eV at most). 400 eV moved three on Si(100) by about 1%. These values haven't been checked against measurements."], "members": [{"member": "0.8 per nm², or 1/9 for each (1×1) cell of the unreconstructed face", "note": "rSE may overbind on a metal with an empty d shell: against 13 measured adsorptions on TiO₂ it did so by a mean 29% (0.23 eV), where the plain RPA erred by 8%.", "r²SCAN+rVV10": -3.3, "RPA": -2.76, "RPA+rSE": -2.82}, {"member": "1.6 per nm², or 2/9 for each (1×1) cell of the unreconstructed face", "note": "rSE may overbind on a metal with an empty d shell: against 13 measured adsorptions on TiO₂ it did so by a mean 29% (0.23 eV), where the plain RPA erred by 8%.", "r²SCAN+rVV10": -2.6, "RPA": -2.19, "RPA+rSE": -2.6}, {"member": "3.1 per nm², or 4/9 for each (1×1) cell of the unreconstructed face", "note": "rSE may overbind on a metal with an empty d shell: against 13 measured adsorptions on TiO₂ it did so by a mean 29% (0.23 eV), where the plain RPA erred by 8%.", "r²SCAN+rVV10": -2.3, "RPA": -1.91, "RPA+rSE": -2.41}, {"member": "5.5 per nm², or 7/9 for each (1×1) cell of the unreconstructed face", "note": "rSE may overbind on a metal with an empty d shell: against 13 measured adsorptions on TiO₂ it did so by a mean 29% (0.23 eV), where the plain RPA erred by 8%.", "r²SCAN+rVV10": -1.96, "RPA": -1.6, "RPA+rSE": -2.1}, {"member": "7.0 per nm², or 1 for each (1×1) cell of the unreconstructed face", "note": "rSE may overbind on a metal with an empty d shell: against 13 measured adsorptions on TiO₂ it did so by a mean 29% (0.23 eV), where the plain RPA erred by 8%.", "r²SCAN+rVV10": -1.86, "RPA": -1.49, "RPA+rSE": -1.96}, {"member": "10.9 per nm², or 14/9 for each (1×1) cell of the unreconstructed face", "note": "rSE may overbind on a metal with an empty d shell: against 13 measured adsorptions on TiO₂ it did so by a mean 29% (0.23 eV), where the plain RPA erred by 8%.", "r²SCAN+rVV10": -1.49, "RPA": -1.16, "RPA+rSE": -1.62}], "agreement": {"margin": 0.03, "all methods": {"on_each_member's_sign": {"agree": 6, "disagree": 0}, "on_each_pair's_order": {"agree": 15, "disagree": 0}}, "RPA against r²SCAN+rVV10": {"on_each_member's_sign": {"agree": 6, "disagree": 0}, "on_each_pair's_order": {"agree": 15, "disagree": 0}, "mean_difference": 0.4, "mean_absolute_difference_as_percent_of_the_mean_size": 17.8, "mean_absolute_difference_in_changes_between_members_as_percent_of_their_mean_size": 10.5}, "RPA+rSE against r²SCAN+rVV10": {"on_each_member's_sign": {"agree": 6, "disagree": 0}, "on_each_pair's_order": {"agree": 15, "disagree": 0}, "mean_difference": 0.0, "mean_absolute_difference_as_percent_of_the_mean_size": 7.1, "mean_absolute_difference_in_changes_between_members_as_percent_of_their_mean_size": 30.1}}}, {"quantity": "the energy to take off TiF₄(g), in eV", "methods_and_checks": ["r²SCAN+rVV10. Each value is one local removal from the lowest structure that a search found, with ligands from within 5 Å. What stays behind was only relaxed, so a value is an upper bound, and can jump by several eV between members with the atom that was within reach and how well its hole heals. All the methods share those structures, so their agreement doesn't make such a jump a trend in etching. None has been checked against a measurement. RPBE, rev-vdW-DF2 and HSE06 are single points on the r²SCAN+rVV10 structures and lattice, and of those only rev-vdW-DF2 has dispersion. The cell keeps the untreated lattice, so a modified layer can be strained. Energies have no zero-point, thermal or spin–orbit terms, and none is a barrier."], "members": [{"member": "1.6 per nm², or 2/9 for each (1×1) cell of the unreconstructed face", "note": "Bonds cut: 5 Ti–O and 5 Ti–F. It had none of its 4 ligands, and took 4 from other atoms. With the rest in its lowest known form it would be 6.79 eV in r²SCAN+rVV10.", "r²SCAN+rVV10": 8.36, "RPBE": 5.13, "rev-vdW-DF2": 7.27, "HSE06": 7.38}, {"member": "3.1 per nm², or 4/9 for each (1×1) cell of the unreconstructed face", "note": "Bonds cut: 3 Ti–O and 3 Ti–F. It had 3 of its 4 ligands, and took 1 from other atoms.", "r²SCAN+rVV10": 5.21, "RPBE": 2.72, "rev-vdW-DF2": 4.39, "HSE06": 4.28}, {"member": "5.5 per nm², or 7/9 for each (1×1) cell of the unreconstructed face", "note": "Bonds cut: 2 Ti–O and 4 Ti–F. It had 4 of its 4 ligands already.", "r²SCAN+rVV10": 3.89, "RPBE": 0.89, "rev-vdW-DF2": 2.99, "HSE06": 2.62}, {"member": "7.0 per nm², or 1 for each (1×1) cell of the unreconstructed face", "note": "Bonds cut: 2 Ti–O and 4 Ti–F. It had 4 of its 4 ligands already.", "r²SCAN+rVV10": 4.03, "RPBE": 0.97, "rev-vdW-DF2": 3.1, "HSE06": 2.76}, {"member": "10.9 per nm², or 14/9 for each (1×1) cell of the unreconstructed face", "note": "Bonds cut: 4 Ti–F. It had 4 of its 4 ligands, but by the net change it left 1 of those behind, and took 1 from other atoms.", "r²SCAN+rVV10": 1.53, "RPBE": 0.17, "rev-vdW-DF2": 1.07, "HSE06": 0.95}], "agreement": {"margin": 0.03, "all methods": {"on_each_member's_sign": {"agree": 5, "disagree": 0}, "on_each_pair's_order": {"agree": 10, "disagree": 0}}, "RPBE against r²SCAN+rVV10": {"on_each_member's_sign": {"agree": 5, "disagree": 0}, "on_each_pair's_order": {"agree": 10, "disagree": 0}, "mean_difference": -2.63, "mean_absolute_difference_as_percent_of_the_mean_size": 57.1, "mean_absolute_difference_in_changes_between_members_as_percent_of_their_mean_size": 28.8}, "rev-vdW-DF2 against r²SCAN+rVV10": {"on_each_member's_sign": {"agree": 5, "disagree": 0}, "on_each_pair's_order": {"agree": 10, "disagree": 0}, "mean_difference": -0.84, "mean_absolute_difference_as_percent_of_the_mean_size": 18.2, "mean_absolute_difference_in_changes_between_members_as_percent_of_their_mean_size": 9.1}, "HSE06 against r²SCAN+rVV10": {"on_each_member's_sign": {"agree": 5, "disagree": 0}, "on_each_pair's_order": {"agree": 10, "disagree": 0}, "mean_difference": -1.01, "mean_absolute_difference_as_percent_of_the_mean_size": 21.9, "mean_absolute_difference_in_changes_between_members_as_percent_of_their_mean_size": 11.5}}}]}